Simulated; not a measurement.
{"formula": "CuAu5Bi", "space_group": "P4/mmm", "property": "Mössbauer parameters", "of": {"nucleus": "197Au"}, "method": {"name": "r²SCAN", "program": "dft", "known_error": "Those of linear gold(I) were 11 to 38% too small, and those of square-planar gold(III) up to 1.9 mm/s off, most of all where the measured one is near zero."}, "notes": ["Spin–orbit coupling is left out, which can move the gradients at and beside Au and Bi. In our tests it moved some heavy elements' by next to nothing, and Bi's in Bi₂Se₃ by over half."], "structure": {"cell": {"a": 3.978, "c": 8.659}, "sites": [["Cu", "1a", 0, 0, 0], ["Au", "1c", 0.5, 0.5, 0], ["Au", "4i", 0, 0.5, 0.2349], ["Bi", "1d", 0.5, 0.5, 0.5]], "relaxed_in": "r²SCAN", "starting_structure": "a calculated one from the Alexandria database"}, "values": {"sites": {"Au1": {"isomer_shift_mm_per_s": null, "quadrupole_splitting_mm_per_s": -0.61, "Vzz_1e21_V_per_m2": -5.76, "asymmetry": 0, "Vzz_axis": "along c"}, "Au2": {"isomer_shift_mm_per_s": null, "quadrupole_splitting_mm_per_s": 0.81, "Vzz_1e21_V_per_m2": 7.61, "asymmetry": 0.01, "Vzz_axis": "along c"}}}, "ground_state": {"method": "r²SCAN", "program": "dft", "energy_above_hull_meV_per_atom": 70, "magnetic_order": "none"}, "notes_on_the_results": {"notes": ["The parameters are for atoms at rest. Velocities are for the γ ray of 77.3 keV. The splitting has the sign of eQVzz, for the ground level's tabulated quadrupole moment Q of +547 mb (Stone, IAEA, INDC(NDS)-0833, 2021). A site's number counts its element's sites in the structure's order.", "At Au1 the isomer shift comes out as +0.32 mm/s.", "At Au2 the isomer shift comes out as +0.99 mm/s.", "By Löwdin's projections in the DFT code, Au1's d orbitals hold 9.76 electrons, and dxy + dx²−y² − (dxz + dyz)/2 − dz² is +0.02, with z along the axis of Vzz; Au2's d orbitals hold 9.74 electrons, and dxy + dx²−y² − (dxz + dyz)/2 − dz² is 0.00, with z along the axis of Vzz. These counts move charge from anions to cations, so they compare only between sites with like neighbours, and to about 0.03 electron. A positive imbalance makes Vzz more positive, but uneven p orbitals, which aren't counted, often outweigh it.", "The isomer shift is against a source in Pt, from the density at the nucleus by a straight line that is fitted to the measured shifts of 12 sites. It misses those by nearly a fifth of their range, so the shift isn't given as a value."]}, "run_times": {"this_property": ["r²SCAN single point with electric field gradients (7 atoms, 2,890 k-points): 68 s on 4 vCPUs (Intel Xeon).", "r²SCAN single point with electric field gradients on a coarser k-mesh as a check (7 atoms, 1,280 k-points): 38 s on 4 vCPUs (Intel Xeon).", "r²SCAN single point (7 atoms, 648 k-points): 20 s on 4 vCPUs (AMD EPYC).", "Together these used 8.4 vCPU-minutes."]}}